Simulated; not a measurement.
{"formula": "Zn3P2", "space_group": "P4_2/nmc", "property": "relaxed structure and ground state", "method": {"name": "LDA", "program": "dft", "in_general": "The crystal is relaxed with density functional theory in a plane-wave PAW code, using LDA, the local density approximation, with spin. DFT starts from a learned potential's guess (PET-MAD or PET-OMat) where that lies near the starting structure, and from the starting structure too where the guess goes far. A few collinear magnetic orders are tried wherever a moment survives, and the relaxation keeps the starting symmetry unless such an order lowers it. All this is at 0 K, for perfectly ordered crystals, without zero-point energy, spin–orbit coupling, a Hubbard U or long-range dispersion forces.", "caveats": ["Its PAW files were made for PBE, and in tests two programs' LDA formation energies typically differed by 0.01 eV per atom, and by 0.02 in oxides."]}, "structure": {"origin_choice": 2, "cell": {"a": 7.889, "c": 11.115}, "sites": [["Zn", "8g", 0.25, 0.0284, 0.1351], ["Zn", "8g", 0.25, 0.5016, 0.3928], ["Zn", "8g", 0.25, 0.5287, 0.8618], ["P", "4c", 0.75, 0.25, 0], ["P", "4d", 0.25, 0.25, 0.4963], ["P", "8f", 0.001, 0.999, 0.25]], "relaxed_in": "LDA", "starting_structure": "a measured one from the Crystallography Open Database", "before_relaxation": {"space_group": "P4_2/nmc", "origin_choice": 2, "cell": {"a": 8.078, "c": 11.397}, "sites": [["Zn", "8g", 0.25, 0.0325, 0.1334], ["Zn", "8g", 0.25, 0.5033, 0.3962], ["Zn", "8g", 0.25, 0.5324, 0.8568], ["P", "4c", 0.75, 0.25, 0.0029], ["P", "4d", 0.25, 0.25, 0.4943], ["P", "8f", 0.0043, 0.9957, 0.25]]}}, "values": {"volume_Å3_per_atom": 17.3, "density_g_per_cm3": 4.96, "formation_energy_eV_per_atom": -0.165, "band_gap_eV": 0.2, "least_direct_gap_eV": 0.2, "magnetic_order": "none"}, "measured": ["Measured at an unlisted temperature: a = 8.078 Å and c = 11.397 Å (Zhurnal Strukturnoi Khimii 45, 889, 2004; COD 1539991). The relaxed volume is 7.0% smaller. In the measured cell, the relaxed fractional coordinates put every atom within 0.07 Å of its measured place."], "notes_on_the_results": {"notes": ["Relaxed Zn₃P₂: space group P4_2/nmc, 40 atoms in the primitive cell, 17.30 Å³ per atom, 4.96 g/cm³", "Neighbours: Zn1 has 4 P (1 at 2.33, 2 at 2.35 and 1 at 2.66 Å) and 3 Zn (1 at 2.87 and 2 at 2.96 Å) [ZnP₄ tetrahedron, uneven bonds, angles 103 to 116°]. Zn2 has 4 P (2 at 2.29 and 2 at 2.53 Å) and 5 Zn (1 at 2.87, 2 at 2.96 and 2 at 2.98 Å) [ZnP₄ tetrahedron, uneven bonds, angles 102 to 119°]. Zn3 has 4 P (1 at 2.33, 2 at 2.35 and 1 at 2.66 Å) and 3 Zn (2 at 2.98 and 1 at 3.07 Å) [ZnP₄ tetrahedron, uneven bonds, angles 102 to 115°]. P1 has 6 Zn (2 at 2.29, 2 at 2.33 and 2 at 2.66 Å). P2 has 6 Zn (2 at 2.29, 2 at 2.33 and 2 at 2.66 Å). P3 has 6 Zn (4 at 2.35 and 2 at 2.53 Å).", "Formation energy: −0.165 eV per atom, from hcp Zn (space group P6_3/mmc) and black P (space group Cmce; measured enthalpies usually start from red P or else from white P, which lies higher).", "Magnetism: no moments survive from a start with parallel spins.", "Band gap (LDA): 0.20 eV, direct, at Γ."]}, "run_times": {"this_calculation": ["The learned potential PET-MAD, first guess at the structure, which DFT may not use (40 atoms): 10 s on 4 vCPUs (AMD EPYC).", "LDA single point, 3 runs (40 atoms): from 15 s (36 k-points, light settings) to 40 s (18 k-points, spin-polarised) on 4 vCPUs (AMD EPYC), summing to 85 s.", "LDA single point (40 atoms, 36 k-points, spin-polarised, light settings): 9 s on 16 vCPUs (AMD EPYC).", "LDA relaxation (40 atoms, 36 k-points, 7 steps): 49 s on 16 vCPUs (AMD EPYC).", "LDA single point with band energies (40 atoms, 36 k-points, bands at 64 k-points): 30 s on 16 vCPUs (AMD EPYC).", "LDA single point with band energies, 2 runs (40 atoms, 36 k-points, bands at 5 k-points): 28 to 29 s each on 4 vCPUs (AMD EPYC).", "Together these used 34 vCPU-minutes."]}}